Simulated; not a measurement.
{"formula": "NaLi3Pa4O12", "space_group": "Im-3", "property": "spin–orbit splittings at the band edges", "method": {"name": "r²SCAN with spin–orbit coupling", "program": "dft", "known_error": "In our tests on 11 semiconductors with no atom heavier than tellurium, r²SCAN's split-off energies were typically 5% under the measured ones (in Carrier and Wei, arXiv:cond-mat/0403409), while its gaps are usually too narrow, and its spin splittings have had only one test against measurement (Sakano et al., arXiv:1205.3005)."}, "notes": ["The bands, and so the gap, were made self-consistent with spin–orbit coupling, with no atom moved.", "The crystal has an inversion, which with time reversal keeps every level twofold, so no band's spins are split.", "The remaining notes are on the crystal's structure and ground state.", "Few compounds of Pa have been made, so a missing competing phase is likelier than usual.", "Where empty 5f levels set the gap, that in r²SCAN can be far narrower than a hybrid functional's, and we haven't tested it against measurement.", "With spin–orbit coupling a gap in r²SCAN is usually too narrow, so it needn't be nearer the real one than the gap without."], "values": {"r²SCAN_gap_without_the_coupling_eV": 3.49, "r²SCAN_gap_with_the_coupling_eV": 2.97, "valence_top_at": "Γ", "conduction_bottom_at": "H", "valence_spin_splitting_meV": 0, "valence_spin_splitting_coefficient_α_eV_Å": 0, "conduction_spin_splitting_meV": 0, "conduction_spin_splitting_coefficient_α_eV_Å": 0}, "structure": {"cell": {"a": 8.164}, "sites": [["Na", "2a", 0, 0, 0], ["Li", "6b", 0, 0.5, 0.5], ["Pa", "8c", 0.25, 0.25, 0.25], ["O", "24g", 0, 0.1761, 0.307]], "relaxed_in": "r²SCAN", "starting_structure": "a calculated one from the Alexandria database"}, "ground_state": {"method": "r²SCAN", "program": "dft", "energy_above_hull_meV_per_atom": 79, "magnetic_order": "none"}, "notes_on_the_results": {"notes": ["Without the coupling, the valence edge at H is a threefold level. With it, the second pair of levels there lies under 1 meV lower than the first, and the third 144 meV lower. The closest fit to one threefold level has a split-off energy of 144 meV. That doesn't count as a value, since without the coupling another level lies only 214 meV beyond it, and may be among those pairs.", "Without the coupling, the conduction edge isn't a threefold level that lies clear of the other bands, so it gets no split-off energy."]}, "run_times": {"this_property": ["r²SCAN+SOC single point with band energies (20 atoms, 32 k-points, with a search for the band edges over many further k-points): 14 s on 16 vCPUs (Intel Xeon)."]}}